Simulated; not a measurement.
{"formula": "Fr2LiPuI6", "space_group": "Fm-3m", "property": "relaxed structure and formation energy", "method": {"name": "r²SCAN+U (U = 1 eV on Pu)", "program": "dft", "known_error": "On 18 oxides and halides of Np and Pu in our tests, each left out of the fit of its elements' energies, it missed measured formation enthalpies by 0.04 eV per atom on average, but, partly against estimated enthalpies, it put some halides 0.05 to 0.27 too low."}, "notes": ["DFT took every step of the relaxation. No distortion of lower symmetry was looked for, except any that an order of spins or orbitals brings, so the crystal may be unstable against one.", "The values with spin–orbit coupling rest on a further run, with no atom moved and the spins started along c. All the others leave it out.", "The hull is built from a list of measured and predicted phases of these elements, in the same method. Most of those were relaxed by a learned potential and then loosely by DFT, which in a few left the potential's cell as it was.", "The energies of the metals with a U, and of O₂, F₂ and Cl₂, each have a shift that is fitted to measured formation enthalpies.", "The density takes Pu's mass number as 244.", "Our list of phases has no other structure of this formula, so none was compared.", "Nearly all the compounds of Fr from which the hull is built are copies of like elements' compounds, so a missing competing phase is likelier than usual.", "The moments on plutonium are the spins alone, without the orbital moment, which opposes the spin and is usually as large or larger. The real moments on plutonium, and their order, may be quite different, or they may vanish. With five 5f electrons plutonium's real moment is about 1 μB at most, and with six it is zero, so a larger spin here doesn't mean a larger real moment.", "Francium and plutonium have no stable isotopes, so this crystal is radioactive.", "The formation energy isn't corrected for spin–orbit coupling.", "In our tests on NpO₂ and PuO₂, the gap in r²SCAN+U was 0.9 to 1.4 eV too narrow (against the measured gaps in McCleskey et al., J. Appl. Phys. 113, 013515, 2013).", "With spin–orbit coupling a gap in r²SCAN+U is usually too narrow, so it needn't be nearer the real one than the gap without.", "r²SCAN+U can choose the wrong magnetic order, or give one to a crystal that really has none."], "caution": "Some of these results are doubtful; see the notes after them.", "values": {"formation_energy_eV_per_atom": -1.597, "energy_above_hull_meV_per_atom": 0, "band_gap_eV": 1.72, "gap_is_direct": false, "least_direct_gap_eV": 1.84, "density_g_per_cm3": 5.36, "volume_Å3_per_atom": 45.16, "magnetic_order": "ferromagnetic", "kind_of_order_is_decided_in_this_method": false, "net_moment_μB_per_formula_unit": 5.0, "band_gap_with_spin_orbit_eV": 1.57, "dimensions_of_bonding": 3, "is_polar": false, "nearest_neighbours_Å": {"Li–I": 3.0, "Pu–I": 3.09, "Fr–I": 4.31}, "neighbours": {"Fr": "12 I at 4.31 Å [FrI₁₂ cuboctahedron]", "Li": "6 I at 3.00 Å [LiI₆ octahedron]", "Pu": "6 I at 3.09 Å [PuI₆ octahedron]", "I": "1 Li at 3.00 Å, 1 Pu at 3.09 Å and 4 Fr at 4.31 Å"}, "lowest_mixture_of_other_formulas": [{"formula": "Fr2PuI5", "space_group": "Pnma", "share_of_atoms": 0.8, "formation_energy_eV_per_atom": -1.635, "structure_is_by_analogy": true}, {"formula": "LiI", "space_group": "P6_3mc", "share_of_atoms": 0.2, "formation_energy_eV_per_atom": -1.39, "structure_is_from": "the Materials Project"}], "energy_above_that_mixture_meV_per_atom": -11}, "structure": {"cell": {"a": 12.179}, "sites": [["Fr", "8c", 0.25, 0.25, 0.25], ["Li", "4a", 0, 0, 0], ["Pu", "4b", 0.5, 0.5, 0.5], ["I", "24e", 0.2462, 0, 0]], "relaxed_in": "r²SCAN+U (U = 1 eV on Pu)", "before_relaxation": {"source": "a guess, made by putting other elements into another crystal's structure, with its cell estimated from like compounds, by learned potentials and a fit to DFT's volumes", "space_group": "Fm-3m", "cell": {"a": 12.237}, "sites": [["Fr", "8c", 0.25, 0.25, 0.25], ["Li", "4a", 0, 0, 0], ["Pu", "4b", 0.5, 0.5, 0.5], ["I", "24e", 0.2451, 0, 0]]}}, "notes_on_the_results": {"notes": ["Through its 6 I, Li shares corners with 6 Pu. Through its 6 I, Pu shares corners with 6 Li. That count leaves out Fr.", "The formation energy is relative to bcc Fr (a calculated form, as the solid has never been made), bcc Li, Pu's fitted energy and solid I₂.", "The competing phase LiI in space group P6_3mc has its ions in tetrahedra, and isn't the usual form, which is rock salt.", "The relaxed crystal is itself among the listed phases, one built by analogy with a form of Cs₂LiCeI₆.", "The magnetic order is undecided, since the lowest states are too close to rank with confidence. The spins lie 8.6 Å or more apart and hardly couple, so they would be paramagnetic at all but the lowest temperatures.", "The gap depends on the order: in r²SCAN+U and on the same k-points, another state, with opposed spins and no net moment, has a gap that is 0.12 eV wider.", "An order of the f orbitals shifts atoms by up to 0.01 Å, which is averaged out in the structure that is given.", "Occupations of the f shells' natural orbitals, out of 1 for each spin, with U = 1 eV on Pu: Pu, majority 1.00 × 4, 0.99, 0.09 × 2 and minority 0.04 × 2, 0.03, 0.01 × 3, 0.00. These 5f orbitals are found without spin–orbit coupling, which would mix them, so the real states are combinations of them.", "The electrons with a U may settle in several states, and this is the lowest that a search found in this cell. The orbitals with a U have less symmetry than the starting structure, and the atoms were free to follow.", "The band gap is indirect, from Γ to X. Both edges of the gap belong to the majority spin. The least direct gap within one spin lies at a point near k = (0.6, 0.6, 0.07). Here k is in the reciprocal axes of the conventional cell."]}, "run_times": {"relaxation_and_ground_state": ["r²SCAN+U single point, 12 runs (spin-polarised): from 29 s (10 atoms, 16 k-points, light settings) to 2.0 min (10 atoms, 3×3×3 k-mesh) on 4 vCPUs (Intel Xeon), summing to 15 min.", "r²SCAN+U search for the lowest filling of the orbitals, 3 runs (10 atoms, 2×2×2 k-mesh, spin-polarised, light settings): 29 s to 6.5 min each on 4 vCPUs (Intel Xeon), summing to 11 min.", "r²SCAN+U relaxation, 3 runs (10 atoms, 3×3×3 k-mesh, spin-polarised): from 1.8 min (2 steps) to 6.9 min (6 steps) on 4 vCPUs (Intel Xeon), summing to 13 min.", "r²SCAN+U relaxation, 3 runs (spin-polarised, 2 steps): from 77 s (10 atoms, 5×5×5 k-mesh) to 5.2 min (20 atoms, 54 k-points) on 16 vCPUs (Intel Xeon), summing to 7.9 min.", "r²SCAN+U single point with band energies, 2 runs (10 atoms, 108 k-points, spin-polarised): 57 s (bands at 37 k-points) and 64 s (bands at 25 k-points) on 16 vCPUs (Intel Xeon).", "r²SCAN+U single point with band energies, 2 runs (10 atoms, spin-polarised): 2.3 min (16 k-points, bands at 12 k-points) and 2.4 min (108 k-points, bands at 7 k-points) on 4 vCPUs (Intel Xeon).", "r²SCAN+U+SOC single point with band energies, 2 runs (10 atoms, 16 k-points): 3.1 min (bands at 12 k-points) and 11 min (with a search for the band edges over many further k-points) on 16 vCPUs (Intel Xeon).", "Together these used 9.3 vCPU-hours."]}}